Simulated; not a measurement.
{"formula": "Na2LiRuF6", "space_group": "P2_1/c", "property": "relaxed structure and formation energy", "method": {"name": "r²SCAN", "program": "dft", "known_error": "On oxides and halides in our tests, it missed measured formation enthalpies by 0.07 eV per atom and volumes by 1% on average. Its competing phases and elements may have used any of our builds. Put on one zero, their energies agreed within 0.13 meV per atom in nine of ten, but about one magnetic run in fifty ended in another state."}, "notes": ["A learned potential took the relaxation's first steps, and DFT finished it. No distortion of lower symmetry was looked for, except any that an order of spins or orbitals brings, so the crystal may be unstable against one.", "The hull is built from a list of measured and predicted phases of these elements, in the same method. Most of those were relaxed by a learned potential and then loosely by DFT, which in a few left the potential's cell as it was.", "In our tests the cohesive energies of 22 transition metals missed by 0.4 eV per atom on average, and a compound carries its elements' errors in proportion.", "A label such as F1 counts that element's sites, in the structure's order.", "The formation energy is relative to bcc Na, bcc Li, hcp Ru and F₂ molecules.", "The calculation leaves out spin–orbit coupling, which is strong on Ru, and can change or remove the moments, and with them the order and any gap.", "r²SCAN can choose the wrong magnetic order, or give one to a crystal that really has none."], "caution": "Some of these results are doubtful; see the notes after them.", "values": {"formation_energy_eV_per_atom": -2.613, "energy_above_hull_meV_per_atom": 22, "cohesive_energy_eV_per_atom": 4.14, "band_gap_eV": 0.87, "gap_is_direct": false, "least_direct_gap_eV": 0.9, "density_g_per_cm3": 3.92, "volume_Å3_per_atom": 11.34, "magnetic_order": "ferromagnetic", "kind_of_order_is_decided_in_this_method": false, "net_moment_μB_per_formula_unit": 1.0, "dimensions_of_bonding": 3, "is_polar": false, "nearest_neighbours_Å": {"Li–F": 1.98, "Ru–F": 1.98, "Na–F": 2.28}, "neighbours": {"Na": "8 F at 2.28 to 2.80 Å [1 more F at 3.18 Å]", "Li": "6 F (2 at 1.98 and 4 at 2.04 Å) [LiF₆ octahedron]", "Ru": "6 F (4 at 1.98 and 2 at 2.04 Å) [RuF₆ octahedron]", "F1": "1 Li at 1.98 Å, 1 Ru at 2.04 Å and 3 Na (1 at 2.28, 1 at 2.48 and 1 at 2.67 Å)", "F2": "1 Ru at 1.98 Å, 1 Li at 2.04 Å and 3 Na (1 at 2.30, 1 at 2.46 and 1 at 2.80 Å)", "F3": "1 Ru at 1.98 Å, 1 Li at 2.04 Å and 2 Na at 2.28 and 2.33 Å"}, "shortest_distances_of_other_pairs_Å": {"Na–Li": 3.06, "Na–Ru": 3.11, "Na–Na": 3.68, "Li–Ru": 3.83}, "lowest_mixture_of_other_formulas": [{"formula": "Na2RuF6", "space_group": "P4_2/mnm", "share_of_atoms": 0.675, "formation_energy_eV_per_atom": -2.527, "structure_is_by_analogy": true}, {"formula": "LiF", "space_group": "Fm-3m", "share_of_atoms": 0.2, "formation_energy_eV_per_atom": -3.171, "structure_is_from": "the Materials Project"}, {"formula": "NaF", "space_group": "Fm-3m", "share_of_atoms": 0.1, "formation_energy_eV_per_atom": -2.951, "structure_is_from": "the Materials Project"}, {"formula": "Ru", "share_of_atoms": 0.025}], "energy_above_that_mixture_meV_per_atom": 22}, "structure": {"cell": {"a": 5.332, "b": 5.556, "c": 9.227, "beta": 123.93}, "sites": [["Na", "4e", 0.2201, 0.0654, 0.7443], ["Li", "2a", 0, 0, 0], ["Ru", "2d", 0.5, 0, 0.5], ["F", "4e", 0.1378, 0.204, 0.4439], ["F", "4e", 0.2509, 0.7057, 0.4424], ["F", "4e", 0.3628, 0.0368, 0.2523]], "relaxed_in": "r²SCAN", "before_relaxation": {"source": "a calculated one from the Open Quantum Materials Database", "space_group": "P2_1/c", "cell": {"a": 5.242, "b": 5.474, "c": 9.128, "beta": 124.52}, "sites": [["Na", "4e", 0.2271, 0.0684, 0.7474], ["Li", "2a", 0, 0, 0], ["Ru", "2d", 0.5, 0, 0.5], ["F", "4e", 0.1307, 0.1985, 0.4438], ["F", "4e", 0.2528, 0.6952, 0.4438], ["F", "4e", 0.3586, 0.034, 0.2465]]}}, "notes_on_the_results": {"notes": ["The lowest orders that were compared lie within 1 meV per magnetic atom of each other, so in this method the crystal would order only below about 10 K, if at all, unless other pairs of spins couple more strongly.", "Through its 8 F, Na shares faces with 1 Li and 1 Ru, edges with 4 Na, 2 Li and 2 Ru, and corners with 6 Na, 1 Li and 1 Ru. Through its 6 F, Li shares faces with 2 Na, edges with 4 Na, and corners with 2 Na and 6 Ru. Through its 6 F, Ru shares faces with 2 Na, edges with 4 Na, and corners with 2 Na and 6 Li.", "Another structure of this formula, one from the Materials Project in space group Fm-3m, lies 71 meV per atom above the crystal.", "The magnetic order is undecided, since the lowest states are too close to rank with confidence.", "The gap depends on the order: in r²SCAN and on the same k-points, another state, with opposed spins and no net moment, has a gap that is 0.06 eV wider.", "The band gap is indirect, from the zone-boundary point k = (0.5, 0.5, −0.5) to the zone-boundary point k = (0.5, 0, 0). Both edges of the gap belong to the minority spin. The least direct gap within one spin lies at the zone-boundary point k = (0.5, 0.5, −0.5). Here k is in the reciprocal axes of the conventional cell.", "Without a U, the gap in r²SCAN of a compound with moments on an open d shell can be several times too narrow."]}, "run_times": {"relaxation_and_ground_state": ["The learned potential PET-MAD, first guess at the structure, which DFT may not use (20 atoms): 9 s on 4 vCPUs (AMD EPYC).", "r²SCAN single point, 2 runs (20 atoms): 19 s (90 k-points, light settings) and 42 s (36 k-points, spin-polarised) on 4 vCPUs (Intel Xeon).", "r²SCAN single point, 16 runs (spin-polarised): from 11 s (40 atoms, 48 k-points, light settings) to 77 s (40 atoms, 96 k-points) on 16 vCPUs, summing to 8.0 min.", "r²SCAN relaxation (20 atoms, 90 k-points, spin-polarised, 9 steps): 80 s on 16 vCPUs (Intel Xeon).", "r²SCAN single point with band energies, 2 runs (20 atoms, 192 k-points, spin-polarised): 49 s (bands at 60 k-points) and 53 s (bands at 180 k-points) on 16 vCPUs (Intel Xeon).", "Together these used 3.0 vCPU-hours."]}}